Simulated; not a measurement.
{"formula": "W4FeIr5", "space_group": "P4/mmm", "property": "altermagnetism and spin splitting", "method": {"name": "r²SCAN", "program": "dft", "known_error": "Its classing of a given order agreed with a second analysis for all 137 antiferromagnets in our tests, so it is as sure as the calculated order and structure."}, "notes": ["In the calculated order, spins are opposed in all of the Fe–Fe pairs at 2.77 Å and in none at 3.92 Å. The real crystal's pattern can be another.", "The values leave out spin–orbit coupling.", "The remaining notes are on the crystal's structure and ground state.", "r²SCAN puts the magnetic metals Cr, Fe and Co too low in energy beside many of their compounds, so one that has been made can seem unstable, most of all where that element is among its competing phases.", "r²SCAN can give a metal moments that are too large, or that the real one lacks, and can choose the wrong order."], "structure": {"cell": {"a": 2.768, "c": 19.016}, "sites": [["W", "2g", 0, 0, 0.1924], ["W", "2g", 0, 0, 0.3974], ["Fe", "1a", 0, 0, 0], ["Ir", "1d", 0.5, 0.5, 0.5], ["Ir", "2h", 0.5, 0.5, 0.092], ["Ir", "2h", 0.5, 0.5, 0.2948]], "relaxed_in": "r²SCAN", "starting_structure": "a calculated one from the Alexandria database"}, "values": {"is_altermagnet": false, "largest_spin_moment_within_a_sphere_μB": 3.25}, "ground_state": {"method": "r²SCAN", "program": "dft", "energy_above_hull_meV_per_atom": 31, "magnetic_order": "antiferromagnetic"}, "notes_on_the_results": {"notes": ["It isn't an altermagnet, since a translation takes one spin's atoms to the other's, which makes the two spins' bands the same at every k-point. None of the orders that were searched is one."]}}